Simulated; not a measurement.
{"material": "amorphous Al₃₈K₂₅Ca₂₁Si₁₆ oxide", "nominal_atomic_percent": {"Al": 17.08, "Ca": 9.44, "K": 11.24, "O": 55.06, "Si": 7.19}, "how_its_cells_were_made": "The learned potential PET-MAD-S 1.6 cooled 6 melts of about 99 atoms (starting temperature 3500 to 4200 K) at 78 to 93 K/ps, with its pressure corrected to DFT's, to 45% of their starting temperature, and then to 300 K in a few ps. VASP, in r²SCAN+rVV10 without spin, then relaxed each glass's atoms and volume at 0 K. Springs kept the hot anions from pairing. So fast a quench leaves more disorder than a real glass has, and the composition may really crystallise or unmix.", "cells": 6, "density": {"method": "The volume that VASP's r²SCAN+rVV10 gave after the learned potential's quench.", "known_error": "It was 4% from the measured density (root mean square) in 45 oxide glasses and dense films.", "g_per_cm3": 2.64}, "thermal_conductivity": {"method": "Calculated by the harmonic theory of Allen and Feldman, in r²SCAN+rVV10 without spin, by our plane-wave PAW DFT code. That relaxed each cell's atoms again at its volume, to 0.003 eV/Å, and found its force constants by perturbation theory, at 500 eV and Γ. They were interpolated to 4×4×4 wavevectors, with the long-ranged forces of the Born charges. A mode's diffusivity sums its couplings to the others by the heat flux, and we gave that sum's delta function a Gaussian's standard deviation of 1.1 to 1.2 meV, which is four spacings of the lower half of the modes. The modes have Bose–Einstein statistics, and the structure is frozen at every temperature. Anharmonicity, the long free paths of sound waves, any electrons' heat and a film's interfaces are left out.", "known_error": "It usually reads low, and it failed its check on films. For about 55 bulk oxide glasses at room temperature, it gave a median 0.8 of the measured value, and 0.65 to 1.1 for eight in ten. About a quarter of those were measured as diffusivities, which we multiplied by our own heat capacities. For 19 oxide and nitride films the median was 0.8 too, but that range was 0.5 to 1.6, and it predicted the changes between one laboratory's films no better than assuming none. In–Zn and In–Ga–Zn oxides read 0.45 to 0.75, and no oxide of Hf or Zr could be checked. Other temperatures are nearly unchecked, and the cold values can be much lower still, as Si₃N₄'s was at 100 K.", "numerical_tests": "In tests on three to fourteen oxide cells each, other k-points, a higher cutoff or HSE06 moved the value at 300 K by under 2%. Twice the atoms moved Al₂O₃'s by 2%, and SiO₂'s by −1 ± 8%. VASP's force constants, with our own sum, agreed within 3% in two cells.", "cautions": ["Some of these results are doubtful; see the notes after them."], "at_300_k_w_per_m_k": 0.761, "its_standard_error_over_the_cells": 0.008, "by_cell_at_300_k_w_per_m_k": {"1": 0.788, "2": 0.776, "3": 0.733, "4": 0.763, "5": 0.754, "6": 0.752}, "thermal_diffusivity_at_300_k_mm2_per_s": 0.386, "by_temperature_w_per_m_k": {"100 K": 0.425, "150 K": 0.566, "200 K": 0.657, "250 K": 0.718, "300 K": 0.761, "400 K": 0.816, "500 K": 0.847, "600 K": 0.867}, "notes_on_the_results": {"cautions": ["In cells 1 and 6, some interpolated modes away from Γ are imaginary, and are left out."]}}, "minimum_thermal_conductivity": {"method": "Cahill and Pohl's formula, for comparison, with the speeds of sound from Voigt's averages of VASP's r²SCAN+rVV10 elastic constants. For those a learned potential proposed how the ions follow a strain.", "known_error": "For about 75 oxides and nitrides, the value at 300 K was a median 1.0 times the measured one, and 0.7 to 1.6 for eight in ten. Such cells' Young's moduli average about a fifth under the measured ones, so the speeds are probably a tenth low.", "longitudinal_and_transverse_speeds_km_per_s": [5.49, 3.06], "at_300_k_w_per_m_k": 0.94, "at_high_temperature_w_per_m_k": 1.1}, "thermodynamics": {"method": "Our harmonic sums over the same r²SCAN+rVV10 modes of our DFT code, at constant volume.", "known_error": "They weren't checked against measurements. They leave out anharmonicity, expansion, the glass transition and the configurational entropy.", "heat_capacity_j_per_g_k": {"100 K": 0.323, "150 K": 0.472, "200 K": 0.587, "250 K": 0.677, "300 K": 0.748, "400 K": 0.846, "500 K": 0.907, "600 K": 0.946}, "vibrational_entropy_at_300_k_j_per_k_and_mole_of_atoms": 19.1, "zero_point_energy_mev_per_atom": 78.0}, "vibrations": {"method": "Our sums over the same harmonic r²SCAN+rVV10 modes and Allen–Feldman diffusivities of our DFT code, with the cells pooled. A participation ratio is 1 where all atoms share a mode's energy equally.", "known_error": "They weren't checked against measurements. In four cells of various glasses, VASP's wavenumbers agreed within about 5 cm⁻¹ (root mean square). So small a cell describes the lowest band poorly, and overstates a localised mode's participation ratio.", "columns": ["per cent of the modes", "their mean diffusivity in mm²/s", "per cent of the conductivity at 300 K", "their mean participation ratio at Γ", "per cent of the infrared intensity at Γ, by the Born charges of every cell"], "by_wavenumber_per_cm": {"0 to 100": [9.3, 0.635, 21.3, 0.21, 1.2], "100 to 200": [18.7, 0.487, 31.9, 0.34, 4.0], "200 to 300": [15.5, 0.42, 21.2, 0.42, 6.5], "300 to 400": [13.0, 0.321, 12.1, 0.41, 8.8], "400 to 500": [10.3, 0.256, 6.7, 0.37, 10.6], "500 to 600": [6.5, 0.172, 2.4, 0.28, 5.9], "600 to 700": [6.9, 0.162, 1.9, 0.24, 9.8], "700 to 800": [5.0, 0.098, 0.7, 0.13, 11.0], "800 to 900": [6.2, 0.13, 0.8, 0.11, 19.2], "900 to 1000": [5.6, 0.15, 0.7, 0.11, 15.3], "1000 to 1100": [2.8, 0.122, 0.2, 0.07, 6.9], "1100 to 1200": [0.3, 0.054, 0.0, 0.03, 0.9]}}, "dielectric_response": {"method": "Perturbation theory in r²SCAN+rVV10 by our DFT code, on a shifted 2×2×2 mesh, with the ions' part from the harmonic modes at Γ. One soft mode can dominate that part in a cell, so these are medians over every cell.", "known_error": "These weren't themselves checked against measurements. In 356 oxide cells both constants were a median 2% above those of a method in VASP, whose static constant erred by about 25% against measured oxides. That one was 1.6 to 1.8 times too high for five of nine films with much La or Zr, and only 0.4 to 0.6 of the four highest measured constants, those of Nb₂O₅, SrTa₂O₆, LaLuO₃ and a bismuth borate.", "electronic_dielectric_constant": 2.53, "static_dielectric_constant": 8.34, "mean_born_charges_e": {"Al": 2.44, "Ca": 2.24, "K": 1.17, "O": -1.76, "Si": 2.92}}, "run_times": ["r²SCAN+rVV10 relaxation, perturbation theory with a field and Allen–Feldman sums in our DFT code, 6 runs (98 to 100 atoms): 453 to 597 s each on 16 vCPUs (AMD EPYC)."]}